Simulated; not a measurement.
{"formula": "La3AsTe2", "space_group": "Immm", "property": "orbital make-up of the electronic states", "method": {"name": "r²SCAN+rVV10, with Löwdin's projections of the states", "program": "our DFT code", "known_error": "In our tests on 61 crystals, our DFT code and VASP agreed within 0.05 eV on a centre and 1 point on a share nine times in ten, but another choice of orbitals often changes a share by 10 to 60% of itself, and typically moves a centre by 0.1 eV, or by 0.3 for an early metal's d and 0.7 for a metal's p."}, "notes": ["Our DFT code projects the states on free atoms' orbitals, made orthogonal by Löwdin's method, and our own script averages over energy, so counts and shares are approximate.", "A shell's centre is the mean energy of the middle 80% of its filled states, over all its element's atoms, and its marks are the means around their 10% and 90% points. Its count includes its share of the bonds, so a formally empty shell has one too.", "Energies are from the Fermi level, and states are counted down to −12 eV, or −17 for La 5d, As 4s, As 4p, Te 5s and Te 5p. A shell may have gaps between its marks, so its centre is a mean and needn't be a level. Weight in a distant band can pull a mark far out, and the centre too.", "Densities of states are of both spins, and are converged to about 5%, except beside narrow peaks and in dips. Those at the Fermi level are averaged over about 0.1 eV, so beside a steep edge they take in its tail.", "The rest of the states lies in shells that aren't named, such as most elements' outer s, or in no orbital, as between the atoms. Most metals' empty p shells aren't projected on, so their neighbours' counts and shares take in part of that weight.", "The d shell of La is wide enough to take in part of the neighbours' states, so its weight in the filled states and at the Fermi level can be too high.", "The f shell of La is empty in the free atom, so its count is mixed in from other states, and its weight in the filled states and at the Fermi level depends much on the projection.", "These states are calculated without spin–orbit coupling, which would split Te 5p."], "caution": "The crystal's structure or ground state is in some doubt; see the notes after the results.", "values": {"filled_shells": {"La 5d": {"electrons_per_atom": 2.1, "centre_eV": null, "lower_mark_eV": null, "upper_mark_eV": -0.3}, "La 4f": {"electrons_per_atom": 0.2, "centre_eV": -2.2, "lower_mark_eV": -4.3, "upper_mark_eV": -0.2}, "As 4s": {"electrons_per_atom": 1.5, "centre_eV": -10.66, "lower_mark_eV": -10.8, "upper_mark_eV": -10.5}, "As 4p": {"electrons_per_atom": 3.8, "centre_eV": -2.7, "lower_mark_eV": -3.5, "upper_mark_eV": -2.3}, "Te 5s": {"electrons_per_atom": 1.6, "centre_eV": -12.13, "lower_mark_eV": -12.4, "upper_mark_eV": -11.9}, "Te 5p": {"electrons_per_atom": 4.4, "centre_eV": -3.88, "lower_mark_eV": -4.7, "upper_mark_eV": -2.9}}, "states_at_the_fermi_level_per_eV_per_atom": 0.49, "mean_states_per_eV_per_atom_in_ranges_from_the_fermi_level": {"−1.5 to 0 eV": 0.22, "−0.3 to 0 eV": 0.44, "0 to 0.3 eV": 0.6, "0 to 1.5 eV": 1.67}, "shares_at_the_fermi_level_percent": {"La 5d": 74, "La 4f": 14, "Te 5p": 4, "As 4p": 2, "the rest": 5}, "states_at_the_fermi_level_per_eV_per_atom_of_its_element": {"La 5d": 0.72, "La 4f": 0.14, "As 4s": 0.002, "As 4p": 0.064, "Te 5s": 0.003, "Te 5p": 0.062}}, "structure": {"cell": {"a": 4.447, "b": 6.362, "c": 13.688}, "sites": [["La", "2a", 0, 0, 0], ["La", "4i", 0, 0, 0.3503], ["As", "2d", 0.5, 0, 0.5], ["Te", "4j", 0.5, 0, 0.1721]], "relaxed_in": "r²SCAN+rVV10", "starting_structure": "a calculated one from the Alexandria database"}, "ground_state": {"method": "r²SCAN+rVV10", "program": "our DFT code", "energy_above_hull_meV_per_atom": 14, "magnetic_order": "none"}, "notes_on_the_results": {"notes": ["Part of La 5d lies far down, among the s bands, which pull its lower mark down to −8.4 eV, and can pull its centre too, which comes out at −3.01 eV, so neither is given as a value.", "Within 1.5 eV of the Fermi level the density of states, per eV and atom and averaged over about 0.1 eV, is highest (8.07) at the upper end of that range. Unaveraged, it is under 0.002, as in a gap or a very light band, from about −2.03 to −1.38 eV.", "The remaining notes are on the crystal's structure and ground state.", "The crystal lies 14 meV per atom above another structure of this formula, one from Alexandria in space group C2/m."]}, "run_times": {"this_property": ["Our DFT code, r²SCAN+rVV10 single point with density of states (6 atoms, 9×9×9 k-mesh, 16×16×16 k-mesh for the density of states): 41 s on 16 vCPUs (AMD EPYC)."]}}